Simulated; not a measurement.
{"formula": "Pd", "space_group": "P6_3/mmc", "property": "electric field gradients and quadrupole couplings", "method": {"name": "r²SCAN", "program": "our DFT code", "known_error": "In our tests on 74 crystals, none a known magnet or with a U, 83 quadrupole couplings lay typically 10% from the measured ones, but small ones can be far off, and in four salts with nearly degenerate d orbitals Fe's Mössbauer splittings were mostly 1.6 to 3 times too large."}, "notes": ["The gradients are for atoms at rest. Vzz is the tensor's principal value of largest size. A coupling is the size of eQVzz/h, for the isotope's tabulated quadrupole moment Q (Stone, IAEA, INDC(NDS)-0833, 2021).", "The gradient at Pd is what is left of large parts that cancel. In our repeats of gradients over 0.3 × 10²¹ V/m² that passed our other checks, our DFT code's and VASP's sizes differed by over a quarter at 3 of 36 sites of Pd and 12 of 55 of Pt.", "The gradients are those of the magnetic state, whose order, uneven filling of the orbitals or slight distortion can give a site a gradient or an asymmetry that the structure's symmetry forbids. Where it makes a site's atoms differ, the largest is given. An NQR line leaves out the hyperfine field of that order, which would split it."], "caution": "The crystal's structure or ground state is in some doubt; see the notes after the results.", "values": {"sites": {"Pd": {"Vzz_1e21_V_per_m2": -1.83, "asymmetry": 0.0, "Vzz_axis": "along c", "isotope": "105Pd", "quadrupole_coupling_size_MHz": 29.2, "highest_NQR_line_MHz": 8.76}}}, "structure": {"cell": {"a": 2.749, "c": 4.594}, "sites": [["Pd", "2c", "1/3", "2/3", 0.25]], "relaxed_in": "r²SCAN", "starting_structure": "a calculated one from the Alexandria database"}, "ground_state": {"method": "r²SCAN", "program": "our DFT code", "energy_above_hull_meV_per_atom": 33, "magnetic_order": "ferromagnetic"}, "notes_on_the_results": {"notes": ["By Löwdin's projections, Pd's d orbitals hold 9.27 electrons, and dxy + dx²−y² − (dxz + dyz)/2 − dz² is −0.05, with z along the axis of Vzz. These counts move charge from anions to cations, so they compare only between sites with like neighbours, and to about 0.03 electron. A positive imbalance makes Vzz more positive, but uneven p orbitals, which aren't counted, often outweigh it.", "The remaining notes are on the crystal's structure and ground state.", "Another structure of this formula, a measured one (COD 9008478) in space group Fm-3m, lies 33 meV per atom below the crystal.", "DFT often gives a metal weak moments that the real one lacks, so this one's may not be real."]}, "run_times": {"this_property": ["Our DFT code, r²SCAN single point with electric field gradients (2 atoms, 40,344 k-points, spin-polarised): 27 s on 16 vCPUs (AMD EPYC).", "Our DFT code, r²SCAN single point with electric field gradients (2 atoms, 16,200 k-points, spin-polarised): 41 s on 4 vCPUs (AMD EPYC).", "Our DFT code, r²SCAN single point (2 atoms, 8,640 k-points, spin-polarised): 26 s on 4 vCPUs (AMD EPYC).", "Together these used 12 vCPU-minutes."]}}